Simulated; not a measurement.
{"formula": "Sc3Pd2Au2", "space_group": "C2/m", "property": "optical response and colour of a metal", "method": {"name": "r²SCAN", "program": "dft", "known_error": "In our tests on 21 metals, its reflectance near 633 nm missed the measured one by 4 percentage points in the median, but by 19 to 28 in copper, TiN and AuAl₂, and in an earlier test by 38 in VN."}, "notes": ["The spectrum is that of independent particles, without local fields or spin–orbit coupling. The free electrons' damping isn't calculated, but taken as 0.1 eV. The transitions between bands are smeared by 0.1 eV, and their lifetimes, which would smooth peaks and dips, are left out.", "A reflectance is a flat surface's at normal incidence, and the colour is that of its mirror reflection in daylight. They and ε are means over polarisations. The film is free-standing and has that mean ε, and the sunlight is AM1.5G. The sphere is far smaller than the wavelength, and a value for a range is a mean over photon energy. The dip is the lowest clear local minimum from 390 to 750 nm, and its place is only rough.", "r²SCAN puts the filled d bands of Au too high, so any transitions from them begin too low, in a true metal by some tenths of an eV.", "The lowest plasmon is taken as the first energy at which ε₁ rises through zero with an ε₂ under 2, or under 5 if that zero is sharp. The strongest peak of energy loss can lie far higher. Over 8 eV ε₁ often grazes zero, so the plasmon can be many eV wide, and another zero could have counted. Its energy hasn't been tested against measurement."], "structure": {"cell": {"a": 9.024, "b": 4.275, "c": 6.694, "beta": 101.57}, "sites": [["Sc", "2a", 0, 0, 0], ["Sc", "4i", 0.3941, 0, 0.2996], ["Pd", "4i", 0.1316, 0, 0.4264], ["Au", "4i", 0.3081, 0, 0.864]], "relaxed_in": "r²SCAN", "starting_structure": "a calculated one from the Alexandria database"}, "values": {"unscreened_plasma_energy_of_free_electrons_eV": 3.35, "least_unscreened_plasma_energy_over_polarisations_eV": 2.98, "polarisation_of_plasmon_and_onset": "in the direction in which the crystal conducts best", "lowest_plasmon_eV": 11.59, "interband_onset_eV": null, "reflectance_percent": {"450 nm": 41, "550 nm": 41, "633 nm": 47, "650 nm": 48}, "permittivity_at_633_nm": {"ε1": -0.57, "ε2": 13}, "dip_in_reflectance": {"wavelength_nm": 520, "reflectance_percent": 39}, "interband_ε2": {"0.5 eV": 74, "0.75 eV": 49, "1 eV": 40, "1.25 eV": 20, "1.5 eV": 16, "2 eV": 12, "3 eV": 13, "5 eV": 9.2}, "plasmonic_quality_−ε1/ε2_at_633_nm": 0.04, "colour_CIELAB": {"L*": 71, "a*": 5, "b*": 1, "C*": 5}, "sunlight_absorbed_by_an_opaque_piece_percent": 46, "daylight_through_a_10_nm_film_percent": 37, "width_of_hyperbolic_range_eV": 0.0, "absorption_of_a_small_sphere_in_water_um2_per_um3": {"400 to 700 nm": 17, "700 to 1350 nm": 7.2}, "mean_interband_ε2_from_800_to_2500_nm": 37}, "ground_state": {"method": "r²SCAN", "program": "dft", "energy_above_hull_meV_per_atom": 93, "magnetic_order": "none"}, "notes_on_the_results": {"notes": ["The free electrons' plasma energy is 3.35 eV (3.7 along b, 3.4 nearly perpendicular to the bc plane and 3.0 at 10° from c). The plasmon is given for light polarised in the direction in which the crystal conducts best. That polarisation's ε₁ first rises through zero at 1.64 eV, but with an ε₂ of 15 that is too damped to count as a plasmon. The lowest zero that is sharp, or has little loss, is the plasmon at 11.59 eV.", "For light polarised in the direction in which the crystal conducts best, the ε₂ of the transitions between bands is already over 1 at 0.3 eV, the lowest energy that is looked at, so no onset is given. A clear window, in which it stays under 1 just above the plasmon, is looked for only where the plasmon lies under 5 eV.", "At 633 nm, by axis, ε is −1.9 + 11i at 47° from a, −0.20 + 14i along b and 0.35 + 12i at 35° from c. Depending on the polarisation, the reflectance runs from 46 to 49%, a contrast of 2 points by the unrounded values.", "The absorption of a small sphere of it in water has no strong, clear peak between 0.5 and 5 eV, but rises to 54 μm² per μm³ by 5 eV. The sphere's plasmon needs ε₁ near −3.5 and a small ε₂.", "From 3.66 eV to 5.11 eV, ε₁ is negative for one polarisation and positive for another, and that is the widest of several such stretches. But to count as hyperbolic it has to be larger in size than ε₂ in both, and no such range is 0.05 eV wide. Within that stretch it comes nearest at 4.71 eV, where ε is −1.8 + 11i at 9° from c and 1.7 + 9.7i nearly perpendicular to the bc plane."]}, "run_times": {"this_property": ["r²SCAN single point with independent-particle optics (7 atoms, 480 k-points, 240-point k-mesh for the optics, 117 bands, k·p interpolation between the k-points): 2.5 min on 4 vCPUs (Intel Xeon)."]}}